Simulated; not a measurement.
{"formula": "Lu3BC3", "space_group": "Cmcm", "property": "band gap", "method": {"name": "HSE06, without phonons or spin–orbit coupling", "program": "dft", "known_error": "In our tests HSE06 closed several narrow gaps, of up to 0.3 eV, and an optical one of 0.75 eV. A zero can also be false where the real crystal has a lower symmetry."}, "values": {"band_gap_eV": 0.0}, "structure": {"cell": {"a": 4.957, "b": 4.982, "c": 15.668}, "sites": [["Lu", "4c", 0, 0.0791, 0.25], ["Lu", "8f", 0, 0.4257, 0.6046], ["B", "4a", 0, 0, 0], ["C", "4c", 0, 0.5852, 0.25], ["C", "8f", 0, 0.0838, 0.0888]], "relaxed_in": "r²SCAN", "starting_structure": "a calculated one from the Materials Project"}, "ground_state": {"method": "r²SCAN", "program": "dft", "energy_above_hull_meV_per_atom": 0, "band_gap_eV": 0.0, "magnetic_order": "none"}, "run_times": {"this_property": ["HSE06 single point with band energies (14 atoms, 100 k-points, bands at 3 k-points): 2.5 min on 16 vCPUs (AMD EPYC)."]}}